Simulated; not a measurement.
{"formula": "CrMnAl4", "space_group": "P4/mmm", "property": "plasma frequency and Fermi velocity", "method": {"name": "r²SCAN", "program": "The DFT code and BoltzTraP2 26.3.1", "known_error": "In our tests on 28 metals, its plasma frequencies missed the measured ones by 13% in the median and were mostly too high, most of all in the magnets Fe and FeSn, at 1.7 and 2.6 times the measured."}, "notes": ["BoltzTraP2 interpolated the bands from 216 irreducible k-points. The sums over the Fermi surface are at 300 K, without spin–orbit coupling. The plasma frequency is Drude's, unscreened. All electrons are taken to have one mean free path λ, which isn't calculated. Correlations that make electrons heavier are left out.", "These are the figures of the magnetic order that is given, and can change much with that order.", "The remaining notes are on the crystal's structure and ground state.", "r²SCAN puts the magnetic metals Cr, Fe and Co too low in energy beside many of their compounds, so one that has been made can seem unstable, most of all where that element is among its competing phases.", "r²SCAN can give a metal moments that are too large, or that the real one lacks, and can choose the wrong order."], "values": {"plasma_frequency_eV": 4.09, "rms_fermi_velocity_1e5_m_per_s": 5.41, "resistivity_times_mean_free_path_1e-16_ohm_m2": 17.2, "lowest_plasma_frequency_eV": 1.72, "highest_plasma_frequency_eV": 4.86, "resistivity_times_mean_free_path_along_best_axis_1e-16_ohm_m2": 12.1, "resistivity_times_mean_free_path_along_worst_axis_1e-16_ohm_m2": 103, "spin_polarisation_of_current_percent": 33}, "structure": {"cell": {"a": 3.066, "c": 8.983}, "sites": [["Cr", "1a", 0, 0, 0], ["Mn", "1d", 0.5, 0.5, 0.5], ["Al", "2g", 0, 0, 0.3403], ["Al", "2h", 0.5, 0.5, 0.1586]], "relaxed_in": "r²SCAN", "starting_structure": "a calculated one from the Open Quantum Materials Database"}, "ground_state": {"method": "r²SCAN", "program": "dft", "energy_above_hull_meV_per_atom": 65, "magnetic_order": "ferrimagnetic"}, "notes_on_the_results": {"notes": ["The plasma frequency is 4.86 eV in the ab plane and 1.72 along c, with a root mean square of 4.09.", "The resistivity times λ is 12.1 × 10⁻¹⁶ Ω m² in the ab plane and 103 along c, with a harmonic mean of 17.2.", "The mean plasma frequency is 3.33 eV for the majority spin and 2.36 eV for the minority spin, which add in squares. In these sums the two spins have 0.16 and 0.15 states per eV and atom, with root-mean-square velocities of 6.11 and 4.52 × 10⁵ m/s. With one relaxation time, the current's spin polarisation is 33%, in favour of the majority spin."]}, "run_times": {"this_property": ["r²SCAN single point with band energies (6 atoms, 1,014 k-points, bands at 98 k-points, spin-polarised): 19 s on 4 vCPUs (Intel Xeon).", "r²SCAN single point with band energies, 2 runs (6 atoms, 1,014 k-points, spin-polarised): 11 s (bands at 216 k-points) and 16 s (bands at 320 k-points) on 16 vCPUs (Intel Xeon).", "BoltzTraP2, band interpolation and Boltzmann transport, 2 runs (6 atoms, 8 bands): 9 s (98 irreducible k-points) and 9 s (216 irreducible k-points) on 4 vCPUs (AMD EPYC).", "Together these used 9.7 vCPU-minutes."]}}